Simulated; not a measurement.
{"formula": "Na", "space_group": "Im-3m", "property": "sound speeds, the Debye temperature, and rough estimates of the thermal conductivity", "method": {"name": "Christoffel's equation for sound, starting from the crystal as relaxed in r²SCAN", "program": "dft", "run_in": "r²SCAN", "by_quantity": ["Debye temperature, longitudinal speed of sound, transverse speed of sound: r²SCAN, from the elastic constants"], "in_general": "The elastic constants, from strained cells in the ground state's own method, give the speeds and the Debye temperature. Cahill's model gives the conductivity of a glass, and Slack's formula a rough one for the crystal, with no scattering calculated and the anharmonicity guessed from Poisson's ratio. In our test on 51 measured crystals, with r²SCAN's elastic constants, Slack's was typically off by a factor of 2.6, either way. The ground state's own program gives the stresses. Our own scripts fit the elastic constants to them, and apply the published formulas."}, "structure": {"cell": {"a": 4.224}, "sites": [["Na", "2a", 0, 0, 0]], "relaxed_in": "r²SCAN", "starting_structure": "a measured one from the Crystallography Open Database"}, "values": {"longitudinal_sound_speed_of_a_polycrystal_in_km/s": 3.38, "shear_sound_speed_of_a_polycrystal_in_km/s": 1.7, "Debye_mean_of_the_sound_speeds_in_km/s": 1.76, "highest_sound_speed_in_any_direction_in_km/s": 4.0, "lowest_sound_speed_in_any_direction_in_km/s": 0.89, "acoustic_impedance_of_a_polycrystal_in_MRayl": 3.4, "Debye_temperature_from_the_elastic_constants_in_K": 157, "least_lattice_thermal_conductivity_at_300_K_by_Cahill's_model_in_W/(m_K)": 0.33, "lattice_thermal_conductivity_at_300_K_by_Slack's_formula_in_W/(m_K)": null}, "notes_on_the_results": {"notes": ["Sound, from the elastic constants by the DFT code's r²SCAN: in a polycrystal 3.38 km/s lengthwise and 1.70 in shear, from a bulk modulus of 7.7 GPa, a shear modulus of 2.9 GPa and a density of 1.01 g/cm³. Its acoustic impedance is 3.4 MRayl.", "The three waves' speeds in km/s are 2.95, 2.50 and 2.50 along a. Over all directions they range from 0.89 to 4.00.", "Debye temperature: 157 K, from a mean speed of 1.76 km/s, which is over the single crystal's directions and weights the slowest waves most.", "Cahill's model gives 0.33 W/(m K) at 300 K for the conductivity that its lattice would have as a glass, which is roughly the least that it could have.", "In r²SCAN it is a metal, whose electrons carry and scatter heat, so Slack's estimate is left out."]}, "run_times": {"this_calculation": ["r²SCAN relaxation in a fixed cell for the elastic constants, 2 runs (1 atom, 22×22×22 k-mesh, 1 step): 4 to 5 s each on 16 vCPUs (AMD EPYC)."]}}